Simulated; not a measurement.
{"formula": "NaLi6TaO6", "space_group": "R-3m", "property": "refractive index and optical absorption", "method": {"name": "r²SCAN by independent particles, moved to HSE06's gap, without excitons, local fields, phonons or spin–orbit coupling", "program": "dft", "known_error": "In our tests on 54 crystals with direct gaps over 1.2 eV, it missed the refractive index measured below the gap by 3% on average, while Abbe numbers were about a quarter too high, and absorption near the edge was often only half the measured."}, "notes": ["The onsets share the error of HSE06's gap. In our tests on 35 oxides of early transition metals to which it gave over 4 eV, HSE06's gap was always wider than the measured one, mostly an edge of absorption, by 1.0 eV on average.", "The remaining notes are on the crystal's structure and ground state.", "In a wide-gap oxide of Ti, V, Nb, Ta, Mo or W, the gap in r²SCAN is typically 0 to 15% below the measured edge of absorption, by our tests."], "structure": {"cell": {"a": 8.136, "c": 7.129}, "sites": [["Na", "3a", 0, 0, 0], ["Li", "18g", 0.3452, 0, 0.5], ["Ta", "3b", 0, 0, 0.5], ["O", "18h", 0.1192, 0.8808, 0.6541]], "relaxed_in": "r²SCAN", "starting_structure": "a calculated one, made by putting other elements into a structure from the Materials Project or the Crystallography Open Database and relaxing it with the learned potential PET-OMat"}, "values": {"refractive_index_at_long_wavelengths": 1.78, "electronic_permittivity": 3.16, "refractive_index_at_589_nm": 1.81, "refractive_index_at_589_nm_by_polarisation": {"across c": 1.82, "along c": 1.78}, "birefringence_at_long_wavelengths": 0.036, "birefringence_at_589_nm": 0.039, "abbe_number": 38, "onset_of_direct_absorption_at_1_per_μm_eV": 5.77, "onset_above_band_gap_eV": 0.27, "onset_of_direct_absorption_at_10_per_μm_eV": 6.38, "direct_absorption_at_589_nm_per_μm": 0, "efficiency_of_an_ideal_solar_cell_0.5_μm_thick_by_direct_absorption_percent": 0.0}, "ground_state": {"method": "r²SCAN", "program": "dft", "energy_above_hull_meV_per_atom": 19, "magnetic_order": "none"}, "notes_on_the_results": {"notes": ["Every transition is moved up by 0.93 eV, which makes the least direct gap 5.50 eV, as in HSE06. That is also its band gap.", "The transition across r²SCAN's least direct gap, at Γ, is forbidden or nearly so: its Kane energy 2|p|²/m is under 0.01 eV. The first transition at that point whose mean Kane energy is 1 eV or more lies 0.25 eV higher.", "The polarisations' onsets lie close together: their spread, from where one reaches 1 per μm to where all do, is 0.03 eV.", "Up to 13 eV, the mean ε₂, smoothed by 0.1 eV, has peaks of 5.8 at 7.2 eV, 3.2 at 9.8 eV and 3.7 at 12.0 eV."]}, "run_times": {"this_property": ["HSE06 single point with band energies (14 atoms, 54 k-points, bands at 2 k-points): 20 s on 16 vCPUs (Intel Xeon).", "r²SCAN single point with independent-particle optics (14 atoms, 144 k-points, 78 bands, k·p interpolation between the k-points): 30 s on 4 vCPUs (Intel Xeon).", "r²SCAN single point with independent-particle optics (14 atoms, 144 k-points, 1 k-point for the optics, 29 empty bands): 11 s on 4 vCPUs (Intel Xeon).", "Together these used 8.1 vCPU-minutes."]}}